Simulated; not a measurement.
{"formula": "La2ScAg3Sn4", "space_group": "P-4m2", "property": "Bader charges", "method": {"name": "r²SCAN, with Bader's analysis of the density", "program": "our DFT code", "known_error": "In our tests on over 100 crystals, our DFT code's and VASP's mean charges of an element differed by 0.01 e in the median, and by about 0.3 e at most, in perchlorates, where our DFT code's match a calculation with all the electrons."}, "notes": ["Sites are numbered by element in the order of the structure's list, and are given only where an element's atoms differ by 0.05 e or more.", "A Bader charge is not an oxidation state: in a salt it's usually smaller, and in an alloy it also counts how the atoms share the space.", "Our own script averages the atoms' charges, and gives any maximum of the density on a bond between two like atoms of a non-metal or metalloid to those atoms.", "Electrons between the atoms, as in an electride, count as an atom's unless the density has a maximum there.", "The values leave out spin–orbit coupling."], "values": {"mean_charges_e": {"La": 1.54, "Sc": 1.47, "Ag": -0.63, "Sn": -0.67}, "charges_of_unlike_sites_e": {"Sn1": -0.19, "Sn2": -0.21, "Sn3": -1.13}, "mean_basin_volumes_Å3": {"La": 25.6, "Sc": 13.3, "Ag": 23.7, "Sn": 29.7}}, "structure": {"cell": {"a": 4.607, "c": 11.993}, "sites": [["La", "2g", 0, 0.5, 0.2625], ["Sc", "1a", 0, 0, 0], ["Ag", "1b", 0.5, 0.5, 0], ["Ag", "2g", 0, 0.5, 0.6343], ["Sn", "1c", 0.5, 0.5, 0.5], ["Sn", "1d", 0, 0, 0.5], ["Sn", "2g", 0, 0.5, 0.8565]], "relaxed_in": "r²SCAN", "starting_structure": "a calculated one from the Alexandria database"}, "ground_state": {"method": "r²SCAN", "program": "our DFT code", "energy_above_hull_meV_per_atom": 76, "magnetic_order": "none"}, "run_times": {"this_property": ["Our DFT code, r²SCAN single point with Bader charges (10 atoms, 384 k-points): 39 s on 4 vCPUs (AMD EPYC)."]}}